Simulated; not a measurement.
{"formula": "Ca2ScPd4Sn3", "space_group": "P-4m2", "property": "electric field gradients and quadrupole couplings", "method": {"name": "r²SCAN", "program": "our DFT code", "known_error": "In our tests on 74 crystals, 83 quadrupole couplings of various elements lay typically 10% from the measured ones, and within 25% four times in five, though small ones can be far off."}, "notes": ["The gradients are for atoms at rest. Vzz is the tensor's principal value of largest size. A coupling is the size of eQVzz/h, for the isotope's tabulated quadrupole moment Q (Stone, IAEA, INDC(NDS)-0833, 2021). A site's number counts its element's sites in the structure's order.", "Spin–orbit coupling is left out, which can move the gradients at and beside Sn. In our tests it moved some heavy elements' by next to nothing, and Bi's in Bi₂Se₃ by over half."], "caution": "Some of these results are doubtful; see the notes after them.", "structure": {"cell": {"a": 4.449, "c": 11.206}, "sites": [["Ca", "2g", 0, 0.5, 0.2645], ["Sc", "1a", 0, 0, 0], ["Pd", "1c", 0.5, 0.5, 0.5], ["Pd", "1d", 0, 0, 0.5], ["Pd", "2g", 0, 0.5, 0.8598], ["Sn", "1b", 0.5, 0.5, 0], ["Sn", "2g", 0, 0.5, 0.6281]], "relaxed_in": "r²SCAN", "starting_structure": "a calculated one from the Alexandria database"}, "values": {"sites": {"Ca": {"Vzz_1e21_V_per_m2": 0.85, "asymmetry": 0.87, "isotope": "43Ca", "quadrupole_coupling_size_MHz": 0.836, "highest_NQR_line_MHz": 0.165}, "Sc": {"Vzz_1e21_V_per_m2": 2.92, "asymmetry": 0.0, "Vzz_axis": "along c", "isotope": "45Sc", "quadrupole_coupling_size_MHz": 15.5, "highest_NQR_line_MHz": 3.33}, "Pd1": {"Vzz_1e21_V_per_m2": 2.9, "asymmetry": 0.0, "isotope": "105Pd", "quadrupole_coupling_size_MHz": 46.3, "highest_NQR_line_MHz": 13.9}, "Pd2": {"Vzz_1e21_V_per_m2": 3.33, "asymmetry": 0.0, "isotope": "105Pd", "quadrupole_coupling_size_MHz": 53.2, "highest_NQR_line_MHz": 16.0}, "Pd3": {"Vzz_1e21_V_per_m2": 13.7, "asymmetry": 0.44, "isotope": "105Pd", "quadrupole_coupling_size_MHz": 218, "highest_NQR_line_MHz": 63.3}, "Sn1": {"Vzz_1e21_V_per_m2": 7.7, "asymmetry": 0.0}, "Sn2": {"Vzz_1e21_V_per_m2": 2.84, "asymmetry": 0.79}}}, "ground_state": {"method": "r²SCAN", "program": "our DFT code", "energy_above_hull_meV_per_atom": 92, "magnetic_order": "none"}, "notes_on_the_results": {"notes": ["The gradient at Pd1, Pd2 and Pd3 is what is left of large parts that cancel. In our repeats of gradients over 0.3 × 10²¹ V/m² that passed our other checks, our DFT code's and VASP's sizes differed by over a quarter at 3 of 36 sites of Pd and 12 of 55 of Pt.", "At Ca, Pd1, Pd2, Pd3, Sn1 and Sn2, a coarser mesh of k-points may change the gradient by up to a quarter, or by 0.04 × 10²¹ V/m² where it is small.", "Where the asymmetry is near 1, Vzz's sign and axis say little."]}, "run_times": {"this_property": ["Our DFT code, r²SCAN single point with electric field gradients (10 atoms, 1,690 k-points): 20 s on 16 vCPUs (AMD EPYC).", "Our DFT code, r²SCAN single point with electric field gradients (10 atoms, 784 k-points): 67 s on 4 vCPUs (Intel Xeon).", "Together these used 9.8 vCPU-minutes."]}}